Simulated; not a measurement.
{"formula": "Mn2FeB2", "space_group": "P4/mbm", "property": "relaxed structure and formation energy", "method": {"name": "r²SCAN", "program": "dft", "known_error": "On magnetic metals in our tests, it missed measured formation enthalpies by 0.08 eV per atom and volumes by 2% on average. Its competing phases and elements may have used one too. Put on one zero, their energies agreed within 0.13 meV per atom in nine of ten, but about one magnetic run in fifty ended in another state."}, "notes": ["A learned potential took the relaxation's first steps, and DFT finished it. No distortion of lower symmetry was looked for, except any that an order of spins or orbitals brings, so the crystal may be unstable against one.", "The hull is built from a list of measured and predicted phases of these elements, in the same method. Most of those were relaxed by a learned potential and then loosely by DFT, which in a few left the potential's cell as it was.", "In our tests the cohesive energies of 22 transition metals missed by 0.4 eV per atom on average, and a compound carries its elements' errors in proportion.", "The states at the Fermi level are averaged over about 0.1 eV.", "Our list of phases has no other structure of this formula, so none was compared.", "r²SCAN puts the magnetic metals Cr, Fe and Co too low in energy beside many of their compounds, so one that has been made can seem unstable, most of all where that element is among its competing phases. In our tests, the formation energies of CoSb, Co₂P, Zr₂Co, HfCo₂, FeGe, FeSi and Cr₃Si lay about 0.1 to 0.2 eV per atom above measured ones, but those of Pt's alloys with Cr or Fe (CrPt₃, FePt, FePt₃ and Fe₃Pt) lay about as far below.", "r²SCAN can give a metal moments that are too large, or that the real one lacks, and can choose the wrong order."], "values": {"formation_energy_eV_per_atom": -0.338, "energy_above_hull_meV_per_atom": 37, "cohesive_energy_eV_per_atom": 5.04, "band_gap_eV": 0.0, "states_at_fermi_level_per_eV_per_atom": 0.52, "unenhanced_sommerfeld_coefficient_mJ_per_K2_per_mol_of_atoms": 1.23, "density_g_per_cm3": 6.96, "volume_Å3_per_atom": 8.93, "magnetic_order": "ferromagnetic", "kind_of_order_is_decided_in_this_method": true, "net_moment_μB_per_formula_unit": 6.53, "dimensions_of_bonding": 3, "is_polar": false, "nearest_neighbours_Å": {"B–B": 1.81, "Fe–B": 2.2, "Mn–B": 2.2}, "neighbours": {"Mn": "6 B at 2.20 Å, 4 Fe at 2.51 Å and 7 Mn (1 at 2.70, 4 at 2.87 and 2 at 2.97 Å)", "Fe": "4 B at 2.20 Å and 8 Mn at 2.51 Å", "B": "1 B at 1.81 Å, 2 Fe at 2.20 Å and 6 Mn at 2.20 Å"}, "shortest_distances_of_other_pairs_Å": {"Fe–Fe": 2.97}, "lowest_mixture_of_other_formulas": [{"formula": "MnB", "space_group": "Pnma", "share_of_atoms": 0.8, "formation_energy_eV_per_atom": -0.468, "structure_is_from": "the Materials Project"}, {"formula": "Fe", "share_of_atoms": 0.2}], "energy_above_that_mixture_meV_per_atom": 37}, "structure": {"cell": {"a": 5.484, "c": 2.971}, "sites": [["Mn", "4g", 0.1741, 0.6741, 0], ["Fe", "2b", 0, 0, 0.5], ["B", "4h", 0.383, 0.883, 0.5]], "relaxed_in": "r²SCAN", "before_relaxation": {"source": "a calculated one from the Alexandria database", "space_group": "P4/mbm", "cell": {"a": 5.433, "c": 2.973}, "sites": [["Mn", "4g", 0.1718, 0.6718, 0], ["Fe", "2b", 0, 0, 0.5], ["B", "4h", 0.381, 0.881, 0.5]]}}, "notes_on_the_results": {"notes": ["The formation energy is relative to antiferromagnetic δ-Mn (lower in r²SCAN than its usual form), ferromagnetic bcc Fe and α-rhombohedral B.", "The relaxed crystal is itself among the listed phases, one from Alexandria."]}, "run_times": {"relaxation_and_ground_state": ["The learned potential PET-OMat, first guess at the structure, which DFT may not use (10 atoms): 8 s on 4 vCPUs (Intel Xeon).", "r²SCAN single point, 12 runs (10 atoms): from 7 s (450 k-points, light settings) to 25 s (980 k-points, spin-polarised) on 4 vCPUs, summing to 2.6 min.", "r²SCAN single point, 15 runs (spin-polarised): from 8 s (20 atoms, 250 k-points, light settings) to 32 s (20 atoms, 252 k-points, light settings) on 16 vCPUs, summing to 3.5 min.", "r²SCAN relaxation, 3 runs (spin-polarised): from 10 s (10 atoms, 400 k-points, 8 steps) to 19 s (20 atoms, 224 k-points, 7 steps) on 16 vCPUs (AMD EPYC), summing to 42 s.", "r²SCAN single point with band energies (10 atoms, 980 k-points, bands at 237 k-points, spin-polarised): 16 s on 16 vCPUs (AMD EPYC).", "Together these used 82 vCPU-minutes."]}}